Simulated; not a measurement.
{"formula": "K2AcPuS4", "space_group": "P2/m", "property": "relaxed structure and formation energy", "method": {"name": "r²SCAN+rVV10", "program": "dft", "known_error": "On compounds of Pa to Cm in our tests, with or without rVV10, it missed over 50 measured formation enthalpies by 0.07 to 0.08 eV per atom and 147 volumes by 2.2% on average."}, "notes": ["A learned potential took the relaxation's first steps, and DFT finished it. No distortion of lower symmetry was looked for, except any that an order of spins or orbitals brings, so the crystal may be unstable against one.", "The values with spin–orbit coupling rest on a further run, with no atom moved and the spins started along c. All the others leave it out. With Pa to Cm we haven't tested the coupling's effect on the formation energy against measurement, and it can differ much between functionals and between programs.", "The hull is built from a list of measured and predicted phases of these elements, in the same method. Most of those were relaxed by a learned potential and then loosely by DFT, which in a few left the potential's cell as it was.", "In our tests the cohesive energies of Th to Cm missed by up to 1 eV per atom.", "The density takes Pu's mass number as 244.", "A label such as K1 counts that element's sites, in the structure's order.", "The formation energy is relative to bcc K, fcc Ac, distorted δ-Pu (not its usual form, antiferromagnetic in r²SCAN+rVV10, unlike the real metal) and orthorhombic S₈.", "Our list of phases has no other structure of this formula, so none was compared.", "A partly filled 5f shell has several states in r²SCAN, and a calculation can end in one that is up to 0.1 eV per atom above the lowest, with another gap and another ranking of the magnetic orders.", "The moments on plutonium are the spins alone, without the orbital moment, which opposes the spin and is usually as large or larger. The real moments on plutonium, and their order, may be quite different, or they may vanish. With five 5f electrons plutonium's real moment is about 1 μB at most, and with six it is zero, so a larger spin here doesn't mean a larger real moment.", "Actinium and plutonium have no stable isotopes, so this crystal is radioactive.", "With spin–orbit coupling a gap in r²SCAN+rVV10 is usually too narrow, so it needn't be nearer the real one than the gap without.", "r²SCAN+rVV10 can choose the wrong magnetic order, or give one to a crystal that really has none."], "caution": "Some of these results are doubtful; see the notes after them.", "structure": {"cell": {"a": 7.393, "b": 4.292, "c": 7.672, "beta": 108.83}, "sites": [["K", "1a", 0, 0, 0], ["K", "1e", 0.5, 0.5, 0], ["Ac", "1f", 0, 0.5, 0.5], ["Pu", "1g", 0.5, 0, 0.5], ["S", "2m", 0.2521, 0, 0.7158], ["S", "2n", 0.2771, 0.5, 0.2917]], "relaxed_in": "r²SCAN+rVV10", "before_relaxation": {"source": "a calculated one from the Alexandria database", "space_group": "P2/m", "cell": {"a": 7.442, "b": 4.283, "c": 7.784, "beta": 108.61}, "sites": [["K", "1a", 0, 0, 0], ["K", "1e", 0.5, 0.5, 0], ["Ac", "1f", 0, 0.5, 0.5], ["Pu", "1g", 0.5, 0, 0.5], ["S", "2m", 0.2512, 0, 0.7123], ["S", "2n", 0.281, 0.5, 0.2984]]}}, "values": {"formation_energy_eV_per_atom": -2.068, "energy_above_hull_meV_per_atom": 14, "cohesive_energy_eV_per_atom": 4.78, "band_gap_eV": 0.76, "gap_is_direct": false, "least_direct_gap_eV": 0.81, "density_g_per_cm3": 4.88, "volume_Å3_per_atom": 28.8, "magnetic_order": "ferromagnetic", "kind_of_order_is_decided_in_this_method": false, "net_moment_μB_per_formula_unit": 5.0, "formation_energy_with_spin_orbit_eV_per_atom": -2.057, "band_gap_with_spin_orbit_eV": 0.59, "dimensions_of_bonding": 3, "is_polar": false, "nearest_neighbours_Å": {"Pu–S": 2.84, "Ac–S": 2.97, "K–S": 3.18}, "neighbours": {"K1": "6 S at 3.29 Å [KS₆ octahedron, angles 81 to 99°]", "K2": "6 S at 3.18 Å [KS₆ octahedron, angles 80 to 100°]", "Ac": "6 S (4 at 2.97 and 2 at 2.98 Å) [AcS₆ octahedron, angles 83 to 97°]", "Pu": "6 S (2 at 2.84 and 4 at 2.86 Å) [PuS₆ octahedron, angles 83 to 97°]", "S1": "1 Pu at 2.84 Å, 2 Ac at 2.97 Å and 3 K (2 at 3.18 and 1 at 3.29 Å)", "S2": "2 Pu at 2.86 Å, 1 Ac at 2.98 Å and 3 K (1 at 3.18 and 2 at 3.29 Å)"}, "lowest_mixture_of_other_formulas": [{"formula": "KAcS2", "space_group": "R-3m", "share_of_atoms": 0.5, "formation_energy_eV_per_atom": -2.193, "structure_is_by_analogy": true}, {"formula": "KPuS2", "space_group": "R-3m", "share_of_atoms": 0.5, "formation_energy_eV_per_atom": -1.972, "structure_is_by_analogy": true}], "energy_above_that_mixture_meV_per_atom": 14}, "notes_on_the_results": {"notes": ["The lowest orders that were compared lie within 1 meV per magnetic atom of each other, so in this method the crystal would order only below about 10 K, if at all, unless other pairs of spins couple more strongly.", "Through its 6 S, Ac shares edges with 2 Ac and 4 Pu. Through its 6 S, Pu shares edges with 4 Ac and 2 Pu. That count leaves out K.", "The magnetic order is undecided, since the lowest states are too close to rank with confidence.", "The gap depends on the order: in r²SCAN+rVV10 and on the same k-points, another state, with opposed spins and no net moment, has a gap that is 0.26 eV wider.", "The band gap is indirect, from the zone-boundary point k = (0.5, 0.5, −0.5) to the zone-boundary point k = (0, 0.5, 0.5). Both edges of the gap belong to the majority spin. The least direct gap within one spin lies at the zone-boundary point k = (0.5, 0.5, 0). r²SCAN puts the filled 5f levels of plutonium too high and the empty ones too low, so the real gap may be much wider than r²SCAN's. Here k is in the reciprocal axes of the conventional cell.", "Spin–orbit coupling changes the gap by at most a third, and on average narrows the direct gaps by under a third of the least one, so the bands are taken not to be inverted by it."]}, "run_times": {"relaxation_and_ground_state": ["The learned potential PET-OMat, first guess at the structure, which DFT may not use (8 atoms): 7 s on 4 vCPUs (AMD EPYC).", "r²SCAN+rVV10 single point, 6 runs (8 atoms, spin-polarised): from 40 s (54 k-points, light settings) to 1.7 min (48 k-points) on 4 vCPUs (Intel Xeon), summing to 6.0 min.", "r²SCAN+rVV10 single point, 11 runs (spin-polarised): from 9 s (16 atoms, 36 k-points, light settings) to 51 s (16 atoms, 30 k-points, light settings) on 16 vCPUs, summing to 4.4 min.", "r²SCAN+rVV10 relaxation (8 atoms, 80 k-points, spin-polarised, 6 steps): 50 s on 16 vCPUs (AMD EPYC).", "r²SCAN+rVV10 single point with band energies, 2 runs (8 atoms, 210 k-points, spin-polarised): 49 s (bands at 17 k-points) and 1.7 min (bands at 146 k-points) on 16 vCPUs (Intel Xeon).", "r²SCAN+rVV10 single point with band energies (8 atoms, 54 k-points, bands at 14 k-points, spin-polarised): 95 s on 4 vCPUs (Intel Xeon).", "r²SCAN+rVV10+SOC single point with band energies, 2 runs (8 atoms, 54 k-points): 89 s (bands at 14 k-points) and 4.8 min (with a search for the band edges over many further k-points) on 16 vCPUs (Intel Xeon).", "Together these used 4.2 vCPU-hours."]}}